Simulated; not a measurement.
{"subject": "Diffusion of Si along the coherent interface of Al(111) with Ti-terminated TiN(111)", "series": ["Solutes and the host's own atoms diffusing along the coherent interface of Al(111) with Ti-terminated TiN(111), in which the moving element changes", "Diffusion of Si along interfaces of Al (fcc), in which the liner or cap changes"], "method": "Plane-wave PAW r²SCAN, at a cutoff of 510 eV, with no spin–orbit coupling, zero-point energy, tunnelling or entropy. The periodic cell has 156 sites and one defect, 9.8 Å from its images. Its size is fixed, as are the atoms at its second interface, 13.8 Å away through the Al and 9.8 Å on the other side. The perfect crystal's cell has 108 sites, and meshes that are about as dense. A learned potential proposed the defect's forms and the hops between them, some of several atoms at once, from 4.5 Å into the Al, where heights are negative, to 1.0 Å beyond the interface. The guest wasn't tried on the sites of the TiN or inside that, where it may lie lower. An optimiser of ours then relaxed on r²SCAN's forces the forms that might be lowest, and the forms and saddles of the lowest routes, aiming at 0.03 eV/Å, on 6 k-points and with a Gaussian smearing of 0.25 eV. Those runs had no spin. Hops in which atoms pass from site to site in a ring round the cell were left out. Each relaxed hop was traced from end to end, in steps that move no atom by more than about 1 Å, so a short one may have no points but its ends and its top. No frequencies were calculated. Each energy is a single point on 29 k-points, with a search for lower electronic states, extrapolated from a smearing of 0.15 eV. There the program solves a few k-points and interpolates to the rest, and the search's trials take a coarser mesh. The other methods are such single points on r²SCAN's deciding structures, on 29 k-points, scaled to their own volume of Al: PBEsol (480 eV, lengths × 1.0048) and RPBE (480 eV, lengths × 1.0177). Lengths, charges and moments are r²SCAN's. A route is a chain of hops that carries Si on without end, at least partly along the named direction, and its migration barrier is its highest point over that defect's lowest form. A guest and its vacancy or extra atom travel together, within about half the cell's width, so routes on which they part are left out. Each activation energy counts from the lowest state in its own cell, so where the interface binds the mover it can have a higher one than the crystal and still carry more. An activation energy adds the cost of forming that defect from the lowest state of Si in the same cell, with the host's atoms taken from or given to the perfect crystal.", "known_errors": "In random cases without a gap, a second search, twice as hard and on another potential, changed the easiest direction's value by 0.03 eV on average (2% of the mean value), and by over 0.1 eV in 4 of 32, and the other direction's by 0.02 eV on average (1% of the mean value), and by over 0.1 eV in 3 of 32. In tests, mostly of metals' grain boundaries, a new search in a cell of about twice the area changed the easiest direction's value by 0.15 eV on average (8% of the mean value), and by over 0.1 eV in 7 of 12, and the other direction's by 0.13 eV on average (6% of the mean value), and by over 0.1 eV in 3 of 11. One ordered boundary or interface at 0 K isn't a real one, which is more disordered and has many routes.", "lab_check": "This sort missed its lab check, of activation energies along wires' interfaces. Differences between liners or caps were off by 0.39 eV, or 128% of their measured size. Real liners and caps are often amorphous, and ours are crystals.", "clean_interface": {"method": "r²SCAN", "surface_cells_of_wire_and_partner": [1, 1], "angle_between_their_shortest_lattice_vectors_deg": 0.0, "wire_strain_percent": 0, "partner_principal_strains_percent": [-5.6, -5.6], "wire_thickness_A": 13.8, "partner_thickness_A": 9.7, "wire_atoms_in_a_full_layer": 12, "wire_atoms_added_at_the_interface": 0, "wires_outer_layers": [{"atoms": 12, "spacing_from_the_partners_first_layer_A": 2.26}], "pairs_across_the_interface": {"Al-N": {"shortest_A": 3.83}, "Al-Ti": {"shortest_A": 2.79, "within_3.37_A": {"pairs_per_nm2": 43.4, "mean_A": 2.79}}}, "work_of_separation_J_m2": 4.18, "work_of_parting_one_layer_within_the_wire_J_m2": 1.93, "found_by": "learned potentials' searches over translations and the number of the wire's atoms, with the lowest forms relaxed in r²SCAN. The orientation and termination were chosen, and the interface was kept sharp."}, "in_the_perfect_crystal": [{"defect": "Si on a site", "searched": {"PET-MAD": {"starts": 5, "forms": 1}, "r²SCAN": {"forms": 1}}, "forms": [{"form": "A", "Si": {"neighbours_A": {"Al": [2.8, 2.8, 2.81, 2.81, 2.81, 2.81, 2.81, 2.81, 2.81, 2.81, 2.81, 2.81]}, "next_atom_beyond_those_A": 3.98, "Voronoi_volume_A3": 15.7, "from_the_nearest_Al_site_A": 0.01}, "over_the_lowest_form_eV": {"r²SCAN": 0.0}}], "lowest_form_over_the_lowest_state_of_Si_here_eV": {"r²SCAN": 0.0, "PBEsol": 0.0, "RPBE": 0.0}}, {"defect": "Si in place of Al, with one Al vacancy", "searched": {"PET-MAD": {"starts": 20, "forms": 6, "paths": 12}, "r²SCAN": {"forms": 5, "paths": 2, "further_tops_looked_at": 1}}, "forms": [{"form": "A", "Si": {"neighbours_A": {"Al": [2.75, 2.75, 2.75, 2.76, 2.81, 2.82, 2.83, 2.83, 2.83, 2.83, 2.83]}, "next_atom_beyond_those_A": 3.94, "Voronoi_volume_A3": 16.6, "from_the_nearest_Al_site_A": 0.04}, "emptiest_Al_site_before_it_was_emptied": {"neighbours_A": {"Al": [2.82, 2.82, 2.82, 2.82, 2.82, 2.82, 2.82, 2.82, 2.82, 2.82, 2.82, 2.82]}, "next_atom_beyond_those_A": 3.99, "Voronoi_volume_A3": 15.9}, "nearest_atom_to_that_site_now_A": 2.75, "Si_to_that_A": 2.79, "over_the_lowest_form_eV": {"r²SCAN": 0.0}}, {"form": "B", "Si": {"neighbours_A": {"Al": [2.79, 2.8, 2.81, 2.81, 2.81, 2.81, 2.81, 2.81, 2.81, 2.82, 2.83, 2.83]}, "next_atom_beyond_those_A": 3.98, "Voronoi_volume_A3": 15.7, "from_the_nearest_Al_site_A": 0.01}, "emptiest_Al_site_before_it_was_emptied": {"neighbours_A": {"Al": [2.82, 2.82, 2.82, 2.82, 2.82, 2.82, 2.82, 2.82, 2.82, 2.82, 2.82, 2.82]}, "next_atom_beyond_those_A": 3.99, "Voronoi_volume_A3": 15.9}, "nearest_atom_to_that_site_now_A": 2.78, "Si_to_that_A": 4.9, "over_the_lowest_form_eV": {"r²SCAN": 0.08}}, {"form": "C", "Si": {"neighbours_A": {"Al": [2.8, 2.8, 2.8, 2.8, 2.8, 2.81, 2.81, 2.81, 2.81, 2.82, 2.82, 2.82]}, "next_atom_beyond_those_A": 3.97, "Voronoi_volume_A3": 15.7, "from_the_nearest_Al_site_A": 0.01}, "emptiest_Al_site_before_it_was_emptied": {"neighbours_A": {"Al": [2.82, 2.82, 2.82, 2.82, 2.82, 2.82, 2.82, 2.82, 2.82, 2.82, 2.82, 2.82]}, "next_atom_beyond_those_A": 3.99, "Voronoi_volume_A3": 15.9}, "nearest_atom_to_that_site_now_A": 2.78, "Si_to_that_A": 4.01, "over_the_lowest_form_eV": {"r²SCAN": 0.09}}], "lowest_form_over_the_lowest_state_of_Si_here_eV": {"r²SCAN": 0.66, "PBEsol": 0.71, "RPBE": 0.59}, "main_hops": [{"hop": 1, "between_forms": ["A", "A"], "atoms_that_move_A": [["Si", 2.75]], "Si_at_the_top": {"neighbours_A": {"Al": [2.52, 2.52, 2.53, 2.53, 3.04, 3.05, 3.06, 3.07]}, "next_atom_beyond_those_A": 3.71, "Voronoi_volume_A3": 19.4}, "top_over_its_two_ends_eV": {"r²SCAN": [0.63, 0.63]}, "top_over_the_lowest_form_eV": {"r²SCAN": 0.63}}, {"hop": 2, "between_forms": ["A", "A"], "atoms_that_move_A": [["Al", 2.69]], "Al_at_the_top": {"neighbours_A": {"Si": [2.52], "Al": [2.58, 2.59, 2.63, 3.01, 3.02, 3.12, 3.12]}, "next_atom_beyond_those_A": 3.61, "Voronoi_volume_A3": 19.9}, "top_over_its_two_ends_eV": {"r²SCAN": [0.69, 0.69]}, "top_over_the_lowest_form_eV": {"r²SCAN": 0.69}}], "lowest_route_in_any_direction": {"hops_in_a_repeat": 4, "repeat_A": 2.83, "highest_hop": 2, "migration_barrier_eV": {"r²SCAN": 0.69, "PBEsol": 0.57, "RPBE": 0.52}}}, {"defect": "Si as an interstitial, or on a site beside an interstitial Al atom", "not_calculated": "The learned potential put this defect's forms, and any routes that it found, over 1 eV above another's."}], "at_the_interface": [{"defect": "Si on a site", "searched": {"PET-MAD": {"starts": 10, "forms": 2}, "r²SCAN": {"forms": 1}}, "forms": [{"form": "A", "Si": {"height_A": -1.02, "neighbours_A": {"Ti": [2.68, 2.68, 2.69], "Al": [2.82, 2.82, 2.82, 2.82, 2.82, 2.82, 2.91, 2.91, 2.92]}, "next_atom_beyond_those_A": 3.73, "Voronoi_volume_A3": 15.6, "from_the_nearest_Al_site_A": 0.11}, "over_the_lowest_form_eV": {"r²SCAN": 0.0}}], "lowest_form_over_the_lowest_state_of_Si_here_eV": {"r²SCAN": 0.0, "PBEsol": 0.0, "RPBE": 0.0}}, {"defect": "Si in place of Al, with one Al vacancy", "searched": {"PET-MAD": {"starts": 58, "forms": 26, "paths": 48}, "r²SCAN": {"forms": 8, "paths": 5, "further_tops_looked_at": 7}}, "forms": [{"form": "A", "Si": {"height_A": -1.03, "neighbours_A": {"Ti": [2.66, 2.7, 2.7], "Al": [2.79, 2.79, 2.82, 2.82, 2.84, 2.84, 2.86, 2.86]}, "next_atom_beyond_those_A": 3.73, "Voronoi_volume_A3": 16.4, "from_the_nearest_Al_site_A": 0.11}, "emptiest_Al_site_before_it_was_emptied": {"height_A": -3.47, "neighbours_A": {"Al": [2.81, 2.81, 2.81, 2.82, 2.82, 2.82, 2.82, 2.82, 2.82, 2.85, 2.85, 2.85]}, "next_atom_beyond_those_A": 3.99, "Voronoi_volume_A3": 16.0}, "nearest_atom_to_that_site_now_A": 2.74, "Si_to_that_A": 2.96, "over_the_lowest_form_eV": {"r²SCAN": 0.0}}, {"form": "B", "Si": {"height_A": -1.02, "neighbours_A": {"Ti": [2.68, 2.68, 2.69], "Al": [2.8, 2.81, 2.81, 2.82, 2.82, 2.83, 2.89, 2.92, 2.93]}, "next_atom_beyond_those_A": 3.72, "Voronoi_volume_A3": 15.6, "from_the_nearest_Al_site_A": 0.12}, "emptiest_Al_site_before_it_was_emptied": {"height_A": -3.47, "neighbours_A": {"Al": [2.81, 2.81, 2.81, 2.82, 2.82, 2.82, 2.82, 2.82, 2.82, 2.85, 2.85, 2.85]}, "next_atom_beyond_those_A": 3.99, "Voronoi_volume_A3": 16.0}, "nearest_atom_to_that_site_now_A": 2.74, "Si_to_that_A": 4.97, "over_the_lowest_form_eV": {"r²SCAN": 0.08}}, {"form": "C", "Si": {"height_A": -3.47, "neighbours_A": {"Al": [2.71, 2.74, 2.76, 2.78, 2.79, 2.81, 2.83, 2.84, 2.85, 2.86, 2.87]}, "next_atom_beyond_those_A": 3.92, "Voronoi_volume_A3": 16.7, "from_the_nearest_Al_site_A": 0.05}, "emptiest_Al_site_before_it_was_emptied": {"height_A": -3.47, "neighbours_A": {"Al": [2.81, 2.81, 2.81, 2.82, 2.82, 2.82, 2.82, 2.82, 2.82, 2.85, 2.85, 2.85]}, "next_atom_beyond_those_A": 3.99, "Voronoi_volume_A3": 16.0}, "nearest_atom_to_that_site_now_A": 2.72, "Si_to_that_A": 2.78, "over_the_lowest_form_eV": {"r²SCAN": 0.36}}, {"form": "D", "Si": {"height_A": -3.47, "neighbours_A": {"Al": [2.71, 2.74, 2.76, 2.78, 2.79, 2.81, 2.83, 2.84, 2.85, 2.86, 2.87]}, "next_atom_beyond_those_A": 3.91, "Voronoi_volume_A3": 16.7, "from_the_nearest_Al_site_A": 0.05}, "emptiest_Al_site_before_it_was_emptied": {"height_A": -3.47, "neighbours_A": {"Al": [2.81, 2.81, 2.81, 2.82, 2.82, 2.82, 2.82, 2.82, 2.82, 2.85, 2.85, 2.85]}, "next_atom_beyond_those_A": 3.99, "Voronoi_volume_A3": 16.0}, "nearest_atom_to_that_site_now_A": 2.72, "Si_to_that_A": 2.78, "over_the_lowest_form_eV": {"r²SCAN": 0.36}}, {"form": "E", "Si": {"height_A": -3.47, "neighbours_A": {"Al": [2.71, 2.74, 2.75, 2.79, 2.79, 2.81, 2.83, 2.84, 2.85, 2.86, 2.87]}, "next_atom_beyond_those_A": 3.92, "Voronoi_volume_A3": 16.8, "from_the_nearest_Al_site_A": 0.05}, "emptiest_Al_site_before_it_was_emptied": {"height_A": -3.47, "neighbours_A": {"Al": [2.81, 2.81, 2.81, 2.82, 2.82, 2.82, 2.82, 2.82, 2.82, 2.85, 2.85, 2.85]}, "next_atom_beyond_those_A": 3.99, "Voronoi_volume_A3": 16.0}, "nearest_atom_to_that_site_now_A": 2.72, "Si_to_that_A": 2.77, "over_the_lowest_form_eV": {"r²SCAN": 0.36}}], "lowest_form_over_the_lowest_state_of_Si_here_eV": {"r²SCAN": 0.63, "PBEsol": 0.71, "RPBE": 0.58}, "main_hops": [{"hop": 1, "between_forms": ["C", "C"], "atoms_that_move_A": [["Si", 2.73]], "Si_at_the_top": {"height_A": -3.56, "neighbours_A": {"Al": [2.48, 2.51, 2.54, 2.57, 2.87, 2.87]}, "next_atom_beyond_those_A": 3.31, "Voronoi_volume_A3": 19.5}, "top_over_its_two_ends_eV": {"r²SCAN": [0.62, 0.62]}, "top_over_the_lowest_form_eV": {"r²SCAN": 0.97}}, {"hop": 2, "between_forms": ["E", "D"], "atoms_that_move_A": [["Si", 2.73]], "Si_at_the_top": {"height_A": -3.56, "neighbours_A": {"Al": [2.48, 2.51, 2.54, 2.57, 2.87, 2.87]}, "next_atom_beyond_those_A": 3.31, "Voronoi_volume_A3": 19.5}, "top_over_its_two_ends_eV": {"r²SCAN": [0.62, 0.62]}, "top_over_the_lowest_form_eV": {"r²SCAN": 0.98}}, {"hop": 3, "between_forms": ["E", "C"], "atoms_that_move_A": [["Al", 2.7]], "Al_at_the_top": {"height_A": -3.48, "neighbours_A": {"Si": [2.53], "Al": [2.55, 2.58, 2.64]}, "next_atom_beyond_those_A": 2.98, "Voronoi_volume_A3": 20.0}, "top_over_its_two_ends_eV": {"r²SCAN": [0.7, 0.7]}, "top_over_the_lowest_form_eV": {"r²SCAN": 1.06}}, {"hop": 4, "between_forms": ["D", "C"], "atoms_that_move_A": [["Al", 2.68]], "Al_at_the_top": {"height_A": -3.42, "neighbours_A": {"Si": [2.51], "Al": [2.57, 2.59, 2.65, 3.04, 3.04, 3.1, 3.11]}, "next_atom_beyond_those_A": 3.58, "Voronoi_volume_A3": 19.9}, "top_over_its_two_ends_eV": {"r²SCAN": [0.7, 0.71]}, "top_over_the_lowest_form_eV": {"r²SCAN": 1.06}}], "lowest_route_along_[-101]": {"hops_in_a_repeat": 4, "repeat_A": {"[-101]": 2.82, "[1-21]": 0.0}, "highest_hop": 4, "migration_barrier_eV": {"r²SCAN": 1.06, "PBEsol": 0.86, "RPBE": 0.83}}, "lowest_route_along_[1-21]": {"hops_in_a_repeat": 4, "repeat_A": {"[-101]": 1.41, "[1-21]": 2.45}, "highest_hop": 4, "migration_barrier_eV": {"r²SCAN": 1.06, "PBEsol": 0.86, "RPBE": 0.83}}}, {"defect": "Si as an interstitial, or on a site beside an interstitial Al atom", "not_calculated": "The learned potential put this defect's forms, and any routes that it found, over 1 eV above another's."}], "result": {"in the perfect crystal": {"carried_in_r²SCAN_by": "Si in place of Al, with one Al vacancy", "activation_energy_eV": {"r²SCAN": 1.35, "PBEsol": 1.28, "RPBE": 1.11}}, "along [-101]": {"carried_in_r²SCAN_by": "Si in place of Al, with one Al vacancy", "activation_energy_eV": {"r²SCAN": 1.69, "PBEsol": 1.57, "RPBE": 1.4}}, "along [1-21]": {"carried_in_r²SCAN_by": "Si in place of Al, with one Al vacancy", "activation_energy_eV": {"r²SCAN": 1.69, "PBEsol": 1.57, "RPBE": 1.4}}, "segregation_energy_eV_negative_if_bound": {"r²SCAN": -0.4, "PBEsol": -0.34, "RPBE": -0.31}, "easiest_top_over_the_lowest_state_in_the_perfect_crystal_eV": {"r²SCAN": 1.3, "PBEsol": 1.23, "RPBE": 1.09}, "easiest_direction_less_the_perfect_crystal_eV": {"r²SCAN": 0.35, "PBEsol": 0.29, "RPBE": 0.29}, "agreement": "The methods agree on the sign. In r²SCAN, PBEsol and RPBE the activation energy is higher along the interface. They span 0.06 eV, or 17% of the largest.", "with_the_segregation_energy_counted": {"about": "That difference plus the segregation energy is the change in the activation energy of the flux of Si, while it's dilute and in equilibrium with the perfect crystal. A strongly bound one soon fills its sites, and then gains less.", "easiest_direction_less_the_perfect_crystal_eV": {"r²SCAN": -0.05, "PBEsol": -0.05, "RPBE": -0.02}, "agreement": "In r²SCAN, PBEsol and RPBE the difference is within 0.05 eV of zero."}, "log10_rates": {"about": "The common logarithm of (kT/h) exp(−E/kT), per second, with that activation energy as E. The prefactor is assumed, and entropies and correlation are left out, so it may be off by a few powers of ten.", "at_100_C": {"easiest direction": {"r²SCAN": -9.9, "PBEsol": -8.3, "RPBE": -6.0, "spread": 3.9}, "perfect crystal": {"r²SCAN": -5.3, "PBEsol": -4.4, "RPBE": -2.1, "spread": 3.2}}, "at_400_C": {"easiest direction": {"r²SCAN": 0.5, "PBEsol": 1.4, "RPBE": 2.7, "spread": 2.2}, "perfect crystal": {"r²SCAN": 3.0, "PBEsol": 3.6, "RPBE": 4.8, "spread": 1.8}}}}, "structures": {"of": "Si in place of Al, with one Al vacancy, at the interface, relaxed in r²SCAN", "cell_A": [[8.4748, 4.8929, 0.0], [-8.4748, 4.8929, 0.0], [1.4125, -0.8155, 23.5878]], "interface_at_z_A": 11.79, "symbols": "N Ti N Ti N Ti N Ti N Ti N Ti N Ti N Ti N Ti N Ti N Ti N Ti Al Al Al Al Al Al Al Al Al Al Al Al Ti N Ti N Ti Ti N Ti N Ti Ti N Ti N Ti Ti N Ti N Ti Ti N Ti N Ti Ti N Ti N Ti Ti N Ti N Ti Ti N Ti N Ti Ti N Ti N Ti Ti N Ti N Ti Ti N Ti N Ti Ti N Ti N Ti Al Al Al Al Al Al Al Al Al Al Al Al Al Al Al Al Al Al Al Al Al Al Al Al Al Al Al Al Al Al Al Al Al Al Al Al Al Al Al Al Al Al Al Al Al Al Al Al Al Al Al Al Al Al Al Al Al Al Si", "lowest_form_A": [[-2.82, 3.26, 19.21], [-1.41, 2.44, 20.41], [-4.23, 5.71, 19.21], [-2.82, 4.89, 20.41], [1.42, 0.81, 19.21], [2.83, -0.0, 20.41], [0.0, 3.26, 19.21], [1.42, 2.44, 20.41], [-1.41, 5.71, 19.21], [0.0, 4.89, 20.41], [2.83, 3.26, 19.21], [4.24, 2.44, 20.41], [1.42, 5.71, 19.21], [2.83, 4.89, 20.41], [0.0, 8.15, 19.21], [1.42, 7.34, 20.41], [5.66, 3.26, 19.21], [7.07, 2.44, 20.41], [4.24, 5.71, 19.21], [5.66, 4.89, 20.41], [2.83, 8.15, 19.21], [4.24, 7.34, 20.41], [7.07, 5.71, 19.21], [8.48, 4.89, 20.41], [-4.23, 4.08, 22.67], [-5.64, 6.52, 22.67], [0.0, 1.63, 22.67], [-1.41, 4.08, 22.67], [-2.82, 6.52, 22.67], [1.42, 4.08, 22.67], [0.0, 6.52, 22.67], [-1.41, 8.97, 22.67], [4.24, 4.08, 22.67], [2.83, 6.52, 22.67], [1.42, 8.97, 22.67], [5.66, 6.52, 22.67], [-1.42, 2.45, 12.91], [-4.23, 4.08, 14.13], [-2.82, 3.26, 15.37], [-1.41, 2.44, 16.67], [-4.23, 4.08, 17.96], [-2.82, 4.88, 12.92], [-5.64, 6.52, 14.12], [-4.23, 5.71, 15.37], [-2.82, 4.89, 16.67], [-5.64, 6.52, 17.96], [2.83, -0.0, 12.92], [0.01, 1.63, 14.12], [1.42, 0.81, 15.37], [2.83, -0.0, 16.67], [0.0, 1.63, 17.96], [1.42, 2.44, 12.92], [-1.41, 4.07, 14.13], [0.01, 3.26, 15.37], [1.42, 2.44, 16.66], [-1.41, 4.08, 17.96], [0.01, 4.89, 12.93], [-2.82, 6.52, 14.12], [-1.4, 5.71, 15.37], [0.01, 4.89, 16.67], [-2.82, 6.52, 17.96], [4.24, 2.44, 12.92], [1.42, 4.07, 14.12], [2.83, 3.26, 15.37], [4.24, 2.44, 16.67], [1.42, 4.08, 17.96], [2.84, 4.89, 12.93], [0.01, 6.52, 14.12], [1.42, 5.7, 15.37], [2.83, 4.89, 16.67], [0.01, 6.52, 17.96], [1.43, 7.34, 12.92], [-1.4, 8.97, 14.12], [0.01, 8.15, 15.37], [1.42, 7.34, 16.67], [-1.41, 8.97, 17.96], [7.07, 2.44, 12.93], [4.24, 4.07, 14.12], [5.66, 3.26, 15.37], [7.07, 2.44, 16.67], [4.24, 4.08, 17.96], [5.66, 4.89, 12.93], [2.83, 6.52, 14.12], [4.24, 5.7, 15.37], [5.66, 4.89, 16.67], [2.83, 6.52, 17.96], [4.26, 7.34, 12.92], [1.42, 8.97, 14.12], [2.83, 8.15, 15.37], [4.24, 7.34, 16.67], [1.42, 8.97, 17.96], [8.48, 4.89, 12.92], [5.66, 6.52, 14.13], [7.07, 5.7, 15.37], [8.48, 4.89, 16.66], [5.66, 6.52, 17.96], [-4.24, 4.08, 1.43], [-2.83, 3.26, 3.73], [-1.43, 2.46, 6.08], [-5.65, 6.52, 1.44], [-4.24, 5.71, 3.73], [-2.85, 4.88, 6.1], [-5.63, 6.49, 8.34], [-4.22, 5.7, 10.64], [0.0, 1.63, 1.43], [1.42, 0.81, 3.74], [2.84, -0.01, 6.09], [-0.0, 1.64, 8.34], [1.42, 0.81, 10.66], [-1.42, 4.08, 1.43], [-0.0, 3.26, 3.73], [1.41, 2.46, 6.06], [-1.48, 4.08, 8.38], [0.01, 3.27, 10.66], [-2.82, 6.52, 1.44], [-1.42, 5.7, 3.74], [-0.01, 4.89, 6.07], [-2.85, 6.49, 8.35], [-1.41, 5.7, 10.67], [1.41, 4.08, 1.44], [2.83, 3.27, 3.72], [4.24, 2.44, 6.06], [1.41, 4.09, 8.34], [2.83, 3.26, 10.66], [-0.0, 6.52, 1.43], [1.41, 5.71, 3.72], [2.82, 4.9, 6.06], [-0.0, 6.52, 8.33], [1.42, 5.7, 10.66], [-1.41, 8.97, 1.44], [-0.0, 8.15, 3.72], [1.41, 7.35, 6.06], [-1.42, 8.97, 8.34], [0.0, 8.15, 10.66], [4.24, 4.08, 1.43], [5.65, 3.27, 3.72], [7.06, 2.45, 6.06], [4.24, 4.09, 8.33], [5.66, 3.26, 10.66], [2.83, 6.53, 1.44], [4.24, 5.72, 3.74], [5.65, 4.9, 6.07], [2.84, 6.57, 8.34], [4.25, 5.72, 10.67], [1.42, 8.97, 1.44], [2.83, 8.16, 3.73], [4.23, 7.37, 6.1], [1.45, 8.97, 8.34], [2.84, 8.15, 10.64], [5.65, 6.53, 1.43], [7.06, 5.71, 3.73], [8.47, 4.9, 6.06], [5.62, 6.59, 8.39], [7.06, 5.7, 10.66], [-2.78, 3.24, 10.76]], "top_of_the_easiest_route_A": [[-2.82, 3.26, 19.21], [-1.41, 2.44, 20.41], [-4.23, 5.71, 19.21], [-2.82, 4.89, 20.41], [1.42, 0.81, 19.21], [2.83, -0.0, 20.41], [0.0, 3.26, 19.21], [1.42, 2.44, 20.41], [-1.41, 5.71, 19.21], [0.0, 4.89, 20.41], [2.83, 3.26, 19.21], [4.24, 2.44, 20.41], [1.42, 5.71, 19.21], [2.83, 4.89, 20.41], [0.0, 8.15, 19.21], [1.42, 7.34, 20.41], [5.66, 3.26, 19.21], [7.07, 2.44, 20.41], [4.24, 5.71, 19.21], [5.66, 4.89, 20.41], [2.83, 8.15, 19.21], [4.24, 7.34, 20.41], [7.07, 5.71, 19.21], [8.48, 4.89, 20.41], [-4.23, 4.08, 22.67], [-5.64, 6.52, 22.67], [0.0, 1.63, 22.67], [-1.41, 4.08, 22.67], [-2.82, 6.52, 22.67], [1.42, 4.08, 22.67], [0.0, 6.52, 22.67], [-1.41, 8.97, 22.67], [4.24, 4.08, 22.67], [2.83, 6.52, 22.67], [1.42, 8.97, 22.67], [5.66, 6.52, 22.67], [-1.4, 2.45, 12.92], [-4.23, 4.08, 14.13], [-2.82, 3.26, 15.37], [-1.4, 2.45, 16.67], [-4.23, 4.08, 17.96], [-2.82, 4.89, 12.94], [-5.64, 6.52, 14.13], [-4.23, 5.71, 15.37], [-2.82, 4.89, 16.67], [-5.64, 6.52, 17.96], [2.84, 0.0, 12.92], [0.01, 1.63, 14.13], [1.42, 0.82, 15.37], [2.83, 0.0, 16.67], [0.01, 1.63, 17.96], [1.43, 2.45, 12.92], [-1.4, 4.08, 14.13], [0.01, 3.26, 15.37], [1.42, 2.45, 16.67], [-1.41, 4.08, 17.96], [0.01, 4.89, 12.93], [-2.81, 6.52, 14.13], [-1.4, 5.71, 15.38], [0.01, 4.89, 16.67], [-2.82, 6.52, 17.96], [4.26, 2.45, 12.93], [1.43, 4.08, 14.13], [2.84, 3.26, 15.37], [4.25, 2.45, 16.67], [1.42, 4.08, 17.96], [2.84, 4.89, 12.93], [0.01, 6.52, 14.13], [1.42, 5.71, 15.37], [2.83, 4.89, 16.67], [0.01, 6.52, 17.96], [1.42, 7.34, 12.93], [-1.4, 8.97, 14.13], [0.01, 8.16, 15.37], [1.42, 7.34, 16.67], [-1.41, 8.97, 17.96], [7.07, 2.45, 12.93], [4.25, 4.08, 14.13], [5.66, 3.26, 15.37], [7.07, 2.45, 16.67], [4.24, 4.08, 17.96], [5.66, 4.9, 12.93], [2.84, 6.52, 14.13], [4.25, 5.71, 15.37], [5.66, 4.89, 16.67], [2.83, 6.52, 17.96], [4.25, 7.34, 12.92], [1.42, 8.97, 14.13], [2.84, 8.16, 15.37], [4.24, 7.34, 16.67], [1.42, 8.97, 17.96], [8.49, 4.9, 12.93], [5.66, 6.53, 14.13], [7.07, 5.71, 15.37], [8.48, 4.89, 16.67], [5.66, 6.52, 17.96], [-4.25, 4.06, 1.41], [-2.85, 3.23, 3.68], [-1.45, 2.44, 6.08], [-2.8, 3.28, 10.63], [-5.67, 6.52, 1.42], [-4.27, 5.7, 3.68], [-2.92, 4.83, 5.91], [-5.58, 6.49, 8.33], [-4.21, 5.71, 10.63], [-0.02, 1.62, 1.44], [1.38, 0.8, 3.72], [2.78, -0.02, 6.03], [-0.02, 1.65, 8.34], [1.43, 0.82, 10.66], [-1.42, 4.07, 1.43], [-0.02, 3.25, 3.74], [1.38, 2.43, 6.06], [0.02, 3.26, 10.65], [-2.84, 6.52, 1.43], [-1.43, 5.7, 3.72], [-0.1, 4.86, 6.14], [-2.23, 5.23, 8.37], [-1.35, 5.74, 10.74], [1.4, 4.07, 1.43], [2.81, 3.24, 3.74], [4.22, 2.41, 6.08], [1.37, 4.05, 8.35], [2.85, 3.25, 10.66], [-0.01, 6.52, 1.43], [1.38, 5.68, 3.74], [2.79, 4.87, 6.06], [0.06, 6.56, 8.37], [1.44, 5.7, 10.67], [-1.42, 8.96, 1.43], [-0.04, 8.14, 3.74], [1.38, 7.32, 6.05], [-1.45, 8.94, 8.35], [0.02, 8.18, 10.67], [4.22, 4.06, 1.44], [5.64, 3.24, 3.74], [7.0, 2.37, 6.14], [4.25, 4.04, 8.34], [5.66, 3.28, 10.65], [2.81, 6.51, 1.43], [4.21, 5.68, 3.72], [5.62, 4.86, 6.06], [2.83, 6.48, 8.33], [4.25, 5.72, 10.66], [1.39, 8.96, 1.43], [2.8, 8.14, 3.7], [4.2, 7.31, 6.03], [1.38, 8.99, 8.33], [2.83, 8.15, 10.65], [5.64, 6.5, 1.42], [7.04, 5.7, 3.74], [8.44, 4.87, 6.06], [5.66, 6.59, 8.33], [7.07, 5.73, 10.66], [-4.4, 3.98, 8.3]]}, "run_times": ["search for forms and paths on the learned potential PET-MAD, 13 runs (107 to 156 atoms): 2 to 857 s each on 8 vCPUs (AMD EPYC, Intel Xeon).", "search for forms and paths on the learned potential PET-MAD, 2 runs (155 to 157 atoms): 292 to 5,920 s each on 16 vCPUs (AMD EPYC, Intel Xeon).", "force constants on the learned potential PET-MAD, from which DFT's optimiser starts, 7 runs (155 to 156 atoms): 48 to 152 s each on 8 vCPUs (AMD EPYC, Intel Xeon).", "r²SCAN relaxations of forms, paths and saddles in the DFT code, 8 runs (155 to 156 atoms): 18 to 76 s each on one H100.", "r²SCAN single point, with a search for lower electronic states, in the DFT code, 16 runs (107 to 156 atoms): 14 to 43 s each on one H100.", "PBEsol stresses of the perfect crystal, for its lattice, in the DFT code (1 atoms): 4 s on 16 vCPUs (AMD EPYC).", "PBEsol single point, with a search for lower electronic states, in the DFT code, 8 runs (107 to 156 atoms): 12 to 25 s each on one H100.", "RPBE stresses of the perfect crystal, for its lattice, in the DFT code (1 atoms): 4 s on 16 vCPUs (AMD EPYC).", "RPBE single point, with a search for lower electronic states, in the DFT code, 8 runs (107 to 156 atoms): 13 to 30 s each on one H100.", "r²SCAN single point, with a search for lower electronic states, in the DFT code (156 atoms): 43 s on one H200.", "PBEsol single point, with a search for lower electronic states, in the DFT code (156 atoms): 354 s on 16 vCPUs (AMD EPYC).", "RPBE single point, with a search for lower electronic states, in the DFT code (156 atoms): 304 s on 16 vCPUs (AMD EPYC).", "r²SCAN relaxations of forms, paths and saddles in the DFT code, 4 runs (107 to 108 atoms): 94 to 379 s each on 8 vCPUs (AMD EPYC, Intel Xeon).", "r²SCAN single point, with a search for lower electronic states, in the DFT code (108 atoms): 138 s on 8 vCPUs (AMD EPYC).", "PBEsol single point, with a search for lower electronic states, in the DFT code (108 atoms): 62 s on 8 vCPUs (AMD EPYC).", "RPBE single point, with a search for lower electronic states, in the DFT code (108 atoms): 65 s on 8 vCPUs (AMD EPYC)."]}